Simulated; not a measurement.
{"formula": "LiNpVO6", "space_group": "P-1", "property": "effective masses", "method": {"name": "r²SCAN without spin–orbit coupling or phonons, as the bare bands' conductivity masses, averaged over each edge's carriers at 300 K", "program": "The DFT code and BoltzTraP2 26.3.1"}, "notes": ["A carrier's mass is the harmonic mean over directions.", "The distance to the next band is the least at one k-point, among the states within 0.1 eV of the edge.", "A density-of-states mass is that of one band with both spins which would hold as many carriers.", "The moments are held in their order, which a real crystal may have lost at 300 K. Another order, even of nearly the same energy, can halve or double a heavy mass.", "Values are capped at 50 mₑ. A heavier mass is only rough, and the interpolation's noise can make it far too light.", "In reality an actinide's 5f bands are much changed by spin–orbit coupling and by correlation, which are left out, so the figures for any edge that is made of them are only a rough guide.", "Coordinates of k are in the reciprocal axes of the conventional cell.", "The remaining notes are on the crystal's structure and ground state.", "A partly filled 5f shell has several states in r²SCAN, and a calculation can end in one that is up to 0.1 eV per atom above the lowest, with another gap and another ranking of the magnetic orders.", "The ground state's moments on neptunium are the spins alone, without the orbital moments that spin–orbit coupling brings. The real moments on neptunium, and their order, may be quite different, or they may vanish.", "r²SCAN puts the filled 5f levels of neptunium too high and the empty ones too low, so the real gap may be much wider than r²SCAN's, as it was by 1.5 to 2 eV in our tests of three dioxides.", "With spin–orbit coupling a gap in r²SCAN is usually too narrow, so it needn't be nearer the real one than the gap without.", "r²SCAN can choose the wrong magnetic order, or give one to a crystal that really has none."], "caution": "Some of these results are doubtful; see the notes after them.", "values": {"electron_mass_mₑ": 5.9, "electron_masses_by_direction_mₑ": {"at 4° from b": 3.0, "at 11° from [101]": 8.1, "at 25° from the normal to the bc plane": 20}, "electron_density_of_states_mass_mₑ": 5.9, "effective_density_of_conduction_states_at_300_K_per_cm3": 3.6e+20, "conduction_bottom_at": "Γ", "distance_to_the_next_conduction_band_of_its_spin_eV": 0.0, "distance_to_the_conduction_bottom_of_the_other_spin_eV": 0.36, "hole_mass_mₑ": "over 50", "hole_masses_by_direction_mₑ": {"along a": "over 50", "normal to the ac plane": "over 50", "normal to the ab plane": "over 50"}, "hole_density_of_states_mass_mₑ": 21, "effective_density_of_valence_states_at_300_K_per_cm3": 2.4e+21, "valence_top_at": "zone-boundary point k = (0, 0, 0.5)", "distance_to_the_next_valence_band_of_its_spin_eV": 0.05, "distance_to_the_valence_top_of_the_other_spin_eV": 0.89}, "structure": {"cell": {"a": 5.072, "b": 5.356, "c": 9.974, "alpha": 88.88, "beta": 83.09, "gamma": 75.42}, "sites": [["Li", "2i", 0.045, 0.5607, 0.2257], ["Np", "1a", 0, 0, 0], ["Np", "1h", 0.5, 0.5, 0.5], ["V", "2i", 0.4097, 0.9849, 0.2568], ["O", "2i", 0.1747, 0.1788, 0.1635], ["O", "2i", 0.1856, 0.5073, 0.6023], ["O", "2i", 0.2341, 0.7018, 0.0307], ["O", "2i", 0.2895, 0.735, 0.33], ["O", "2i", 0.2763, 0.1343, 0.8374], ["O", "2i", 0.4595, 0.1667, 0.3818]], "relaxed_in": "r²SCAN", "starting_structure": "a guess, made by putting other elements into another crystal's structure, and relaxing or resizing it with learned potentials"}, "ground_state": {"method": "r²SCAN", "program": "dft", "energy_above_hull_meV_per_atom": 0, "magnetic_order": "ferromagnetic", "kind_of_order_is_decided_in_this_method": false}, "notes_on_the_results": {"notes": ["The valence band comes within 0.02 eV of its top at Γ too.", "Holes, whose edge lies at the zone-boundary point k = (0, 0, 0.5): 97 mₑ along a, 2700 normal to the ac plane and 35000 normal to the ab plane, with a harmonic mean of 280. Their band comes within 0.02 eV of that edge at Γ, where the gap counts as direct. Their density-of-states mass, that of one band with both spins which would hold as many carriers as all their valleys do, is 21.1 mₑ. At the edge's own wavevector, the next band of its spin lies 0.08 eV lower. Among the states within 0.1 eV of the edge, that vertical distance falls to about 0.05 eV. The other spin's edge lies about 0.89 eV lower.", "The gap of these bands, 1.25 eV, is well under HSE06's, 3.61, so their edges may be other states than the real ones, or have other shapes.", "The remaining notes are on the crystal's structure and ground state.", "The magnetic order is undecided, since the lowest states are too close to rank with confidence.", "The gap depends on the order: in r²SCAN and on the same k-points, another state, with opposed spins and no net moment, has a gap that is 0.08 eV wider."], "on_the_method": {"known_error": "We have no test on magnets or on bands as narrow as its electrons' and holes', whose masses depend strongly on the functional, and whose real carriers often hop as small polarons."}}, "run_times": {"this_property": ["r²SCAN single point with band energies, 6 runs (18 atoms, 160 k-points, spin-polarised): from 55 s (bands at 114 k-points) to 3.0 min (bands at 320 k-points) on 16 vCPUs, summing to 8.1 min.", "BoltzTraP2, band interpolation and Boltzmann transport (18 atoms, 10 bands, 503 irreducible k-points): 9 s on 4 vCPUs (Intel Xeon).", "Together these used 2.2 vCPU-hours."]}}